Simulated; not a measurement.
{"formula": "RbZn2(SeO3)2(OH)", "space_group": "P-1", "property": "band gap", "method": {"name": "HSE06, without phonons or spin–orbit coupling, but for the values that name the coupling", "program": "dft"}, "notes": ["HSE06's band edges were sought on its k-mesh, at points where the ground state's bands lie at or near their edges, and where its own levels pointed to a narrower gap. So a place that symmetry doesn't fix is usually taken from those bands, and is only rough.", "Coordinates of k are in the reciprocal axes of the conventional cell."], "structure": {"cell": {"a": 4.903, "b": 7.371, "c": 11.818, "alpha": 89.73, "beta": 102.07, "gamma": 108.9}, "sites": [["Rb", "2i", 0.0352, 0.3731, 0.2098], ["Zn", "2i", 0.3007, 0.0069, 0.1434], ["Zn", "2i", 0.4203, 0.7043, 0.5753], ["H", "2i", 0.4074, 0.9714, 0.3478], ["Se", "2i", 0.1429, 0.2557, 0.5966], ["Se", "2i", 0.3701, 0.262, 0.9257], ["O", "2i", 0.1338, 0.0387, 0.8774], ["O", "2i", 0.1974, 0.2956, 0.4604], ["O", "2i", 0.2221, 0.7624, 0.4257], ["O", "2i", 0.3147, 0.4793, 0.6655], ["O", "2i", 0.3097, 0.7533, 0.1022], ["O", "2i", 0.4261, 0.251, 0.0727], ["O", "2i", 0.4703, 0.0871, 0.3065]], "relaxed_in": "r²SCAN", "starting_structure": "a calculated one from the Materials Project"}, "values": {"band_gap_eV": 5.82, "gap_type": "indirect", "valence_top_at": "zone-boundary point k = (0, 0.5, −0.5)", "conduction_bottom_at": "near k = (0.39, 0.2, −0.14)", "least_direct_gap_eV": 5.95, "least_direct_gap_at": "near k = (−0.26, 0.63, 0.1)", "band_gap_with_spin_orbit_eV": 5.81}, "ground_state": {"method": "r²SCAN", "program": "dft", "energy_above_hull_meV_per_atom": 0, "band_gap_eV": 4.73, "magnetic_order": "none"}, "notes_on_the_results": {"notes": ["The gap with spin–orbit coupling is HSE06's, less the 0.01 eV that the coupling takes from the gap in r²SCAN on this structure."], "on_the_method": {"known_error": "In our tests on crystals other than halides to which it gave 4 to 6 eV, HSE06 missed 14 measured band gaps by 0.4 eV on average, nearly always too narrow, and 28 edges of absorption by as much, either way."}}, "run_times": {"this_property": ["HSE06 single point with band energies (26 atoms, 16 k-points, bands at 6 k-points): 43 s on 16 vCPUs (AMD EPYC).", "r²SCAN+SOC single point with band energies (26 atoms, 24 k-points, with a search for the band edges over many further k-points): 35 s on 16 vCPUs (AMD EPYC).", "Together these used 21 vCPU-minutes.", "Of these, the runs added for a study of the band edges with spin–orbit coupling (methods run: r²SCAN+SOC) used 9.3 vCPU-minutes.", "A calculation may also rest on runs that weren't added for it."]}}